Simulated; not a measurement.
{"material": "amorphous Ta₈₄Hf₁₆ oxide", "family": "optical oxide films and glasses", "design": {"base": "Ta", "second": "Hf", "second_percent": 16, "third": null, "third_percent": 0, "fourth": null, "fourth_percent": 0}, "nominal_atomic_percent": {"Hf": 4.68, "O": 70.76, "Ta": 24.56}, "method": "One cell of this glass, which learned potentials quenched from the melt and DFT then relaxed. One cell's values scatter about the glass's. Springs kept the hot anions from pairing. So fast a quench leaves more disorder than a real glass has, and the composition may really crystallise or unmix. VASP then calculated the cells in r²SCAN+rVV10 at one k-point, without spin. A learned potential proposes how the ions follow a strain or a field, and directions in which it slides are pinned. That can leave one cell's modulus a fifth too high. The moduli are Voigt's averages, an upper bound. Neighbours are counted within 1.32 times the cation's usual distance to its three nearest anions, and their means are over the cations. The mean bond length averages each kind of bond's median. The formation energy is from the elements' crystals and molecules, with no correction. The electrons' responses are plain r²SCAN's. The spectrum is of independent electrons on a finer mesh, with the empty bands raised by HSE06's shift. Tauc's line is fitted where α is 30,000 to 200,000 per cm, and no gap is given where it ends well below the cells' lowest transitions. The index is at 633 nm, from ε∞ in a finite field, with that spectrum's dispersion.", "check_against_measurements": {"summary": "Against measurements on dense films and bulk glasses of oxides and oxynitrides, this method's mean error, and its root-mean-square error in a change, were: density 1% low and 5% (45 cases); Young's modulus 18% low and 21% (29 cases); index 1% high and 3% (34 cases); dielectric constant κ 3% low and 37% (76 cases); Tauc gap 13% low and 23% (31 cases, and 1 with no value). Over amorphous materials of all sorts, they were 1% high and 2% for 50 bond lengths, and 1% high and 13% for 53 coordination numbers. No formation energy or thermal conductivity was compared.", "properties": {"density": {"bar": "met", "least_change_taken_as_resolved": "12%"}, "Young's modulus": {"bar": "missed, with an error in a change of 21% (23% among films), against a bar of 11% and 64% for predicting no change", "least_change_taken_as_resolved": "26%"}, "refractive index": {"bar": "missed, with an error in a change of 4.1% among films, against a bar of 3.5% and 19% for predicting no change", "least_change_taken_as_resolved": "7%"}, "dielectric constant κ": {"bar": "missed, with an error in a change of 37% (45% among films), against a bar of 15% and 90% for predicting no change", "least_change_taken_as_resolved": "57%"}, "Tauc gap": {"bar": "missed, with an error in a change of 23%, against a bar of 9% and 39% for predicting no change", "least_change_taken_as_resolved": "26%"}, "mean bond length": {"bar": "missed, with an error in a change of 2.7% among films, against a bar of 2% and 22% for predicting no change", "least_change_taken_as_resolved": "4%"}, "mean coordination number": {"bar": "missed, with an error in a change of 13% (15% among films), against a bar of 10% and 69% for predicting no change", "least_change_taken_as_resolved": "17%"}}}, "atoms_in_the_cell": {"Hf": 5, "O": 70, "Ta": 24}, "density_g_per_cm3": 7.424, "youngs_modulus_gpa": 82.971, "mean_coordination": 5.448, "mean_bond_length_angstrom": 1.961, "formation_energy_ev_per_atom": -3.114, "static_dielectric_constant": 17.826, "refractive_index": 2.052, "tauc_gap_ev": 4.915, "bulk_modulus_gpa": 62.957, "shear_modulus_gpa": 32.401, "electronic_dielectric_constant": 4.05, "hse06_gap_between_levels_at_gamma_ev": 4.758, "failures": [], "structure_from_the_learned_potential": {"cubic_cell_side_angstrom": 11.297, "positions_angstrom": {"Hf": [[2.318, 9.29, 6.912], [2.975, 6.58, 1.3], [5.452, 1.656, 6.317], [4.258, 1.562, 9.88], [4.698, 7.395, 4.449]], "O": [[2.359, 4.677, 1.252], [0.259, 9.074, 6.776], [1.941, 11.235, 7.123], [6.094, 9.704, 1.175], [4.558, 8.908, 3.266], [1.145, 7.101, 0.52], [6.979, 10.501, 8.344], [2.953, 2.914, 10.496], [3.004, 7.687, 5.721], [8.426, 6.683, 8.976], [3.763, 11.042, 2.237], [2.431, 7.523, 3.098], [8.147, 9.501, 2.852], [3.863, 1.151, 5.124], [3.724, 3.132, 2.925], [10.18, 2.939, 0.076], [8.997, 7.36, 5.631], [3.556, 5.454, 4.68], [0.849, 1.045, 4.223], [0.824, 4.958, 3.711], [6.603, 7.719, 7.431], [10.127, 5.271, 6.996], [5.554, 3.31, 5.187], [0.261, 9.631, 10.696], [2.743, 11.148, 10.639], [10.399, 2.478, 2.859], [4.552, 1.767, 0.79], [0.258, 1.01, 10.143], [6.234, 4.291, 2.471], [8.871, 0.589, 3.997], [2.603, 8.93, 8.888], [8.748, 1.121, 9.555], [2.354, 10.175, 4.784], [1.449, 10.003, 1.777], [7.438, 4.928, 7.16], [6.219, 6.074, 4.848], [1.82, 2.678, 6.482], [1.582, 1.588, 1.27], [10.189, 5.829, 10.856], [0.036, 4.144, 8.958], [6.479, 11.289, 5.872], [6.018, 2.557, 9.818], [6.981, 7.241, 11.137], [10.713, 3.311, 5.401], [5.223, 11.003, 10.268], [6.325, 8.896, 5.053], [5.888, 5.278, 9.117], [4.396, 9.708, 7.037], [8.734, 4.693, 4.468], [7.043, 0.811, 0.491], [6.315, 0.366, 3.247], [4.322, 1.552, 7.911], [7.421, 4.655, 0.265], [7.013, 2.421, 7.389], [1.351, 5.344, 6.423], [5.222, 8.372, 9.523], [8.831, 3.927, 9.369], [4.67, 6.213, 2.673], [7.137, 7.133, 2.253], [3.435, 8.479, 0.425], [8.108, 9.744, 10.779], [4.635, 5.955, 0.229], [10.701, 2.112, 7.688], [9.702, 5.049, 2.128], [11.117, 7.275, 9.081], [10.782, 10.009, 4.031], [8.734, 9.888, 5.74], [9.588, 8.114, 0.833], [10.617, 0.128, 1.431], [0.216, 7.398, 4.727]], "Ta": [[7.038, 3.694, 8.7], [6.173, 5.81, 1.263], [10.591, 0.5, 3.243], [10.426, 4.091, 3.701], [7.552, 10.518, 4.345], [1.719, 6.264, 4.848], [10.056, 5.743, 8.785], [6.185, 9.526, 6.912], [11.054, 7.855, 10.955], [9.274, 4.495, 0.446], [6.538, 7.002, 9.244], [0.994, 11.196, 0.32], [10.305, 2.196, 9.519], [5.54, 0.2, 1.592], [2.903, 2.87, 1.093], [2.126, 1.004, 5.63], [4.859, 4.287, 3.792], [7.907, 5.846, 5.645], [3.801, 9.446, 10.216], [2.817, 9.615, 3.058], [0.3, 3.728, 6.989], [7.335, 11.246, 10.11], [7.731, 8.632, 1.186], [10.348, 8.792, 5.423]]}}, "structure_relaxed_by_dft": {"cubic_cell_side_angstrom": 11.244, "positions_angstrom": {"Hf": [[2.3, 9.259, 6.913], [2.992, 6.552, 1.287], [5.432, 1.64, 6.296], [4.196, 1.532, 9.848], [4.685, 7.378, 4.45]], "O": [[2.331, 4.67, 1.258], [0.244, 9.059, 6.772], [1.954, 11.205, 7.113], [6.051, 9.657, 1.173], [4.536, 8.871, 3.238], [1.176, 7.082, 0.482], [6.986, 10.423, 8.323], [2.92, 2.918, 10.452], [2.976, 7.68, 5.696], [8.373, 6.663, 8.917], [3.718, 11.009, 2.227], [2.418, 7.483, 3.085], [8.113, 9.461, 2.849], [3.874, 1.136, 5.069], [3.71, 3.129, 2.931], [10.224, 2.94, 0.065], [8.952, 7.34, 5.639], [3.531, 5.452, 4.66], [0.836, 1.097, 4.17], [0.8, 4.954, 3.674], [6.55, 7.572, 7.35], [10.019, 5.212, 6.93], [5.536, 3.309, 5.213], [0.258, 9.599, 10.608], [2.755, 11.104, 10.589], [10.253, 2.499, 2.789], [4.529, 1.767, 0.785], [0.326, 1.008, 10.058], [6.231, 4.252, 2.475], [8.809, 0.63, 4.02], [2.573, 8.86, 8.878], [8.745, 1.155, 9.532], [2.325, 10.16, 4.772], [1.424, 9.926, 1.752], [7.383, 4.837, 7.153], [6.168, 6.001, 4.826], [1.846, 2.684, 6.402], [1.558, 1.572, 1.289], [10.118, 5.824, 10.79], [0.056, 4.127, 8.889], [6.422, 11.197, 5.865], [6.053, 2.39, 9.793], [6.969, 7.194, 11.081], [10.67, 3.271, 5.323], [5.216, 10.948, 10.218], [6.277, 8.818, 5.041], [5.832, 5.161, 9.094], [4.382, 9.658, 7.06], [8.662, 4.696, 4.462], [7.039, 0.811, 0.545], [6.259, 0.38, 3.272], [4.293, 1.573, 7.879], [7.372, 4.582, 0.239], [7.017, 2.334, 7.375], [1.322, 5.357, 6.394], [5.213, 8.313, 9.456], [8.821, 3.907, 9.348], [4.667, 6.188, 2.659], [7.12, 7.099, 2.254], [3.449, 8.458, 0.451], [8.069, 9.737, 10.744], [4.629, 5.925, 0.203], [10.668, 2.089, 7.605], [9.635, 5.093, 2.097], [11.08, 7.238, 9.001], [10.714, 10.019, 4.027], [8.661, 9.848, 5.761], [9.564, 8.095, 0.839], [10.54, 0.127, 1.396], [0.192, 7.402, 4.671]], "Ta": [[7.021, 3.609, 8.695], [6.167, 5.772, 1.265], [10.517, 0.552, 3.213], [10.332, 4.11, 3.66], [7.517, 10.488, 4.334], [1.698, 6.258, 4.802], [10.008, 5.711, 8.72], [6.177, 9.441, 6.911], [11.009, 7.813, 10.88], [9.238, 4.452, 0.427], [6.482, 6.902, 9.197], [0.964, 11.143, 0.319], [10.32, 2.205, 9.45], [5.513, 0.206, 1.599], [2.876, 2.864, 1.108], [2.134, 0.98, 5.57], [4.863, 4.284, 3.802], [7.851, 5.83, 5.677], [3.8, 9.409, 10.171], [2.79, 9.57, 3.042], [0.313, 3.702, 6.904], [7.303, 0.012, 10.067], [7.71, 8.6, 1.166], [10.294, 8.779, 5.408]]}}, "run_times": ["melt and quench on the learned potential PET-MAD-S 1.6, 6 runs (96 to 99 atoms): 4,133 to 4,806 s each on 4 vCPUs (Intel Xeon).", "r²SCAN+rVV10 relaxation in VASP, 6 runs (96 to 99 atoms): 337 to 1,042 s each on 16 vCPUs (AMD EPYC, Intel Xeon).", "r²SCAN response to a field in VASP, 4 runs (96 to 99 atoms): 1,087 to 3,330 s each on 16 vCPUs (AMD EPYC, Intel Xeon).", "r²SCAN+rVV10 force constants in VASP, 4 runs (96 to 99 atoms): 435 to 948 s each on 16 vCPUs (AMD EPYC, Intel Xeon).", "r²SCAN+rVV10 elastic constants in VASP, 6 runs (96 to 99 atoms): 820 to 8,227 s each on 16 vCPUs (AMD EPYC, Intel Xeon).", "HSE06 levels in VASP, 4 runs (96 to 99 atoms): 189 to 361 s each on 16 vCPUs (AMD EPYC, Intel Xeon).", "r²SCAN optical spectrum in VASP, 4 runs (96 to 99 atoms): 473 to 809 s each on 16 vCPUs (AMD EPYC, Intel Xeon)."]}